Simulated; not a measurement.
{"formula": "Sc2Cu2Ge3", "space_group": "Cmcm", "property": "optical response and colour of a metal", "method": {"name": "r²SCAN", "program": "dft", "known_error": "In our tests on 21 metals, its reflectance near 633 nm missed the measured one by 4 percentage points in the median, but by 19 to 28 in copper, TiN and AuAl₂, and in an earlier test by 38 in VN."}, "notes": ["The spectrum is that of independent particles, without local fields or spin–orbit coupling. The free electrons' damping isn't calculated, but taken as 0.1 eV. The transitions between bands are smeared by 0.1 eV, and their lifetimes, which would smooth peaks and dips, are left out.", "A reflectance is a flat surface's at normal incidence, and the colour is that of its mirror reflection in daylight. They and ε are means over polarisations. The film is free-standing and has that mean ε, and the sunlight is AM1.5G. The sphere is far smaller than the wavelength, and a value for a range is a mean over photon energy.", "r²SCAN puts the filled d bands of Cu too high, so any transitions from them begin too low, in a true metal by some tenths of an eV.", "The lowest plasmon is taken as the first energy at which ε₁ rises through zero with an ε₂ under 2, or under 5 if that zero is sharp. The strongest peak of energy loss can lie far higher. Over 8 eV ε₁ often grazes zero, so the plasmon can be many eV wide, and another zero could have counted. Its energy hasn't been tested against measurement."], "values": {"unscreened_plasma_energy_of_free_electrons_eV": 2.86, "least_unscreened_plasma_energy_over_polarisations_eV": 1.7, "polarisation_of_plasmon_and_onset": "along a", "lowest_plasmon_eV": 16.37, "interband_onset_eV": null, "reflectance_percent": {"450 nm": 51, "550 nm": 52, "633 nm": 50, "650 nm": 50}, "permittivity_at_633_nm": {"ε1": 8.2, "ε2": 22}, "interband_ε2": {"0.5 eV": 37, "0.75 eV": 29, "1 eV": 25, "1.25 eV": 25, "1.5 eV": 26, "2 eV": 22, "3 eV": 18, "5 eV": 9.4}, "colour_CIELAB": {"L*": 77, "a*": -1, "b*": 0, "C*": 1}, "sunlight_absorbed_by_an_opaque_piece_percent": 47, "daylight_through_a_10_nm_film_percent": 20, "width_of_hyperbolic_range_eV": 0.0, "absorption_of_a_small_sphere_in_water_um2_per_um3": {"400 to 700 nm": 11, "700 to 1350 nm": 4.8}, "mean_interband_ε2_from_800_to_2500_nm": 27}, "structure": {"cell": {"a": 4.035, "b": 17.361, "c": 6.557}, "sites": [["Sc", "4c", 0, 0.0504, 0.25], ["Sc", "4c", 0, 0.8451, 0.25], ["Cu", "8f", 0, 0.304, 0.556], ["Ge", "4c", 0, 0.2216, 0.25], ["Ge", "8f", 0, 0.4337, 0.059]], "relaxed_in": "r²SCAN", "starting_structure": "a calculated one from the Alexandria database"}, "ground_state": {"method": "r²SCAN", "program": "dft", "energy_above_hull_meV_per_atom": 44, "magnetic_order": "none"}, "notes_on_the_results": {"notes": ["The free electrons' plasma energy is 2.86 eV (3.3 along a, 1.7 along b and 3.3 along c). The plasmon is given for light polarised along a, where the crystal conducts best. That polarisation's ε₁ first rises through zero at 0.92 eV, but with an ε₂ of 23 that is too damped to count as a plasmon. The lowest zero that is sharp, or has little loss, is the plasmon at 16.37 eV.", "For light polarised along a, the ε₂ of the transitions between bands is already over 1 at 0.3 eV, the lowest energy that is looked at, so no onset is given. A clear window, in which it stays under 1 just above the plasmon, is looked for only where the plasmon lies under 5 eV.", "At 633 nm, depending on the polarisation, it reflects 47% along a, 54% along b and 51% along c, a contrast of 7 points.", "The absorption of a small sphere of it in water has no strong, clear peak between 0.5 and 5 eV, but rises to 56 μm² per μm³ by 5 eV. The sphere's plasmon needs ε₁ near −3.5 and a small ε₂.", "From 0.3 eV, the lowest energy that is looked at, to 0.91 eV, ε₁ is negative for one polarisation and positive for another, and that is the widest of several such stretches. But to count as hyperbolic it has to be larger in size than ε₂ in both, and no such range is 0.05 eV wide. Within that stretch it comes nearest at 0.56 eV, where ε is −23 + 39i along a, 23 + 37i along b and −10 + 39i along c."]}, "run_times": {"this_property": ["r²SCAN single point with independent-particle optics (14 atoms, 288 k-points, 193 bands, k·p interpolation between the k-points): 5.5 min on 4 vCPUs (Intel Xeon)."]}}